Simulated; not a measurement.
{"formula": "NdCuOTe", "space_group": "P4/nmm", "property": "refractive index and optical absorption", "method": {"name": "r²SCAN by independent particles, moved to HSE06's gap, without excitons, local fields, phonons or spin–orbit coupling", "program": "our DFT code"}, "notes": ["If p, d or f levels of Te form a band edge, spin–orbit coupling mixes them, which can brighten a weak or forbidden transition, though not one that parity forbids, and can shrink the spread between polarisations. The 4f electrons of Nd are held in the core, so every transition from or to them is missing, and the real crystal can absorb light below these onsets.", "The onsets share the error of HSE06's gap. In our tests on 80 compounds of Cu or Ag, HSE06 missed the measured gap by 0.35 eV on average, and was usually too narrow.", "The remaining notes are on the crystal's structure and ground state.", "Nd is calculated as trivalent, with its 4f electrons held in the core, so their moment and levels are left out. Its PAW file is pslibrary's, regenerated with an added f projector that was set by agreement with VASP.", "r²SCAN puts Cu's and Ag's filled d levels too high, so such a compound's gap is typically 0.6 to 1.1 eV too narrow, and can close.", "With spin–orbit coupling a gap in r²SCAN is usually too narrow, so it needn't be nearer the real one than the gap without.", "The ground state's values with spin–orbit coupling are our DFT code's without it, plus the changes that VASP finds in r²SCAN, since our DFT code can't add it with our PAW files that hold 4f electrons in the core."], "caution": "Some of these results are doubtful; see the notes after them.", "values": {"refractive_index_at_long_wavelengths": 2.76, "electronic_permittivity": 7.64, "refractive_index_at_589_nm": 3.01, "refractive_index_at_589_nm_by_polarisation": {"across c": 3.05, "along c": 2.94}, "birefringence_at_long_wavelengths": 0.069, "birefringence_at_589_nm": 0.102, "abbe_number": null, "onset_of_direct_absorption_at_1_per_μm_eV": 2.83, "onset_above_band_gap_eV": 0.6, "onset_of_direct_absorption_at_10_per_μm_eV": 3.22, "direct_absorption_at_589_nm_per_μm": 0, "efficiency_of_an_ideal_solar_cell_0.5_μm_thick_by_direct_absorption_percent": 5.8}, "structure": {"origin_choice": 2, "cell": {"a": 4.111, "c": 9.396}, "sites": [["Nd", "2c", 0.25, 0.25, 0.3771], ["Cu", "2a", 0.75, 0.25, 0], ["O", "2b", 0.75, 0.25, 0.5], ["Te", "2c", 0.25, 0.25, 0.8223]], "relaxed_in": "r²SCAN", "starting_structure": "a calculated one from the Materials Project"}, "ground_state": {"method": "r²SCAN", "program": "our DFT code", "energy_above_hull_meV_per_atom": 23, "magnetic_order_without_4f_moments": "none"}, "notes_on_the_results": {"notes": ["Every transition is moved up by 0.53 eV, which makes the least direct gap 2.58 eV, as in HSE06. The band gap in HSE06 is 2.23 eV, and without phonons nothing is absorbed between the two.", "The transition across r²SCAN's least direct gap, at Γ, is forbidden or nearly so: its Kane energy 2|p|²/m is under 0.01 eV. The first transition at that point whose mean Kane energy is 1 eV or more lies 0.28 eV higher.", "Some polarisation reaches 1 per μm at 2.79 eV, and at 3.17 eV all of them do, a spread of 0.38 eV. By axis, it is first reached at 2.79 eV across c and 3.17 eV along c.", "Up to 10 eV, the mean ε₂, smoothed, has peaks of 17 at 4.3 eV and 11 at 6.8 eV.", "The mean index rises by 0.2504 from 656 to 486 nm, for an Abbe number of 8.0, which doesn't count, since the crystal absorbs at or near those wavelengths.", "Sunlight (AM1.5G) offers 10.0 mA/cm² above the band gap of 2.23 eV, of which a film 500 nm thick on a mirror, with no reflection at its front, absorbs 3.3 by direct transitions. With only the radiative loss of a perfect absorber with that gap, a film's efficiency would be 5.8%. With so indirect a gap a real film also absorbs with a phonon's help, as silicon does, and could be far more efficient.", "Spin–orbit coupling, which is left out, narrows the least direct gap by an estimated 0.19 eV, and may move the onsets by as much.", "The remaining notes are on the crystal's structure and ground state.", "The ground state's band edges weren't searched for again with spin–orbit coupling, so its gap with that may be too wide."], "on_the_method": {"known_error": "We have no test with 4f electrons held in the core, and in our tests on 54 other crystals with direct gaps over 1.2 eV, it missed the refractive index measured below the gap by 3% on average."}}, "run_times": {"this_property": ["Our DFT code, HSE06 single point with band energies (8 atoms, 64 k-points, bands at 1 k-point): 38 s on 16 vCPUs (AMD EPYC).", "Our DFT code, r²SCAN single point with independent-particle optics, 2 runs (8 atoms, 100 k-points): 9 s (1 k-point for the optics, 24 empty bands) and 78 s (42 empty bands) on 4 vCPUs (AMD EPYC).", "Together these used 16 vCPU-minutes."]}}